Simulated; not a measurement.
{"formula": "Ca5Mg2Zn", "space_group": "Pbam", "property": "Bader charges", "method": {"name": "r²SCAN, with Bader's analysis of the density", "program": "our DFT code", "known_error": "In our tests on over 100 crystals, our DFT code's and VASP's mean charges of an element differed by 0.01 e in the median, and by about 0.3 e at most, in perchlorates, where our DFT code's match a calculation with all the electrons."}, "notes": ["Sites are numbered by element in the order of the structure's list, and are given only where an element's atoms differ by 0.05 e or more.", "A Bader charge is not an oxidation state: in a salt it's usually smaller, and in an alloy it also counts how the atoms share the space.", "Our own script averages the atoms' charges, and gives any maximum of the density on a bond between two like atoms of a non-metal or metalloid to those atoms.", "Electrons between the atoms, as in an electride, count as an atom's unless the density has a maximum there."], "structure": {"cell": {"a": 7.044, "b": 13.499, "c": 5.458}, "sites": [["Ca", "2a", 0, 0, 0], ["Ca", "4g", 0.1089, 0.2797, 0], ["Ca", "4h", 0.1668, 0.5987, 0.5], ["Mg", "4h", 0.1467, 0.8594, 0.5], ["Zn", "2c", 0, 0.5, 0]], "relaxed_in": "r²SCAN", "starting_structure": "a calculated one from the Alexandria database"}, "values": {"mean_charges_e": {"Ca": 1.16, "Mg": -1.78, "Zn": -2.24}, "charges_of_unlike_sites_e": {"Ca1": 1.19, "Ca2": 1.11, "Ca3": 1.19}, "mean_basin_volumes_Å3": {"Ca": 19.6, "Mg": 54.8, "Zn": 52.0}}, "ground_state": {"method": "r²SCAN", "program": "our DFT code", "energy_above_hull_meV_per_atom": 42, "magnetic_order": "none"}, "run_times": {"this_property": ["Our DFT code, r²SCAN single point with Bader charges (16 atoms, 180 k-points): 30 s on 16 vCPUs (Intel Xeon)."]}}